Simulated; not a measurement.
{"formula": "Fe4Ir15Pd", "space_group": "P4/mmm", "property": "Mössbauer parameters", "of": {"nucleus": "193Ir"}, "method": {"name": "r²SCAN", "program": "dft", "known_error": "These runs use the DFT code's usual PAW data, as the ground state did."}, "notes": ["The hyperfine field rests on the calculated magnetic order, leaves out its orbital and dipolar parts, which can be as large, and isn't given as a value. It has hardly been tested at this nucleus, and may be several times off.", "Spin–orbit coupling is left out, which can move the gradients at and beside Ir. In our tests it moved some heavy elements' by next to nothing, and Bi's in Bi₂Se₃ by over half.", "The gradients are those of the magnetic state, whose order, uneven filling of the orbitals or slight distortion can give a site a gradient or an asymmetry that the structure's symmetry forbids.", "A range runs over a site's atoms, which the magnetic state makes differ.", "The remaining notes are on the crystal's structure and ground state.", "r²SCAN puts the magnetic metals Cr, Fe and Co too low in energy beside many of their compounds, so one that has been made can seem unstable, most of all where that element is among its competing phases.", "r²SCAN can give a metal moments that are too large, or that the real one lacks, and can choose the wrong order."], "caution": "Some of these results are doubtful; see the notes after them.", "values": {"sites": {"Ir1": {"isomer_shift_mm_per_s": -0.02, "quadrupole_splitting_mm_per_s": -0.08, "contact_hyperfine_field_T": null}, "Ir2": {"isomer_shift_mm_per_s": 0.37, "quadrupole_splitting_mm_per_s": {"from": -1.09, "to": -0.94}, "Vzz_1e21_V_per_m2": {"from": -7.03, "to": -6.1}, "asymmetry": {"from": 0.09, "to": 0.2}, "Vzz_axis": "at right angles to c", "contact_hyperfine_field_T": null}, "Ir3": {"isomer_shift_mm_per_s": 0.4, "quadrupole_splitting_mm_per_s": -0.79, "Vzz_1e21_V_per_m2": -5.11, "asymmetry": 0.02, "Vzz_axis": "along c", "contact_hyperfine_field_T": null}, "Ir4": {"isomer_shift_mm_per_s": 0.4, "quadrupole_splitting_mm_per_s": -0.8, "Vzz_1e21_V_per_m2": -5.17, "asymmetry": 0.2, "Vzz_axis": "along c", "contact_hyperfine_field_T": null}, "Ir5": {"isomer_shift_mm_per_s": 0.23, "quadrupole_splitting_mm_per_s": {"from": -0.36, "to": -0.32}, "Vzz_1e21_V_per_m2": {"from": -2.32, "to": -2.05}, "asymmetry": {"from": 0.08, "to": 0.31}, "Vzz_axis": "at right angles to c", "contact_hyperfine_field_T": null}, "Ir6": {"isomer_shift_mm_per_s": {"from": 0.35, "to": 0.37}, "quadrupole_splitting_mm_per_s": {"from": -0.99, "to": -0.67}, "Vzz_1e21_V_per_m2": {"from": -6.39, "to": -4.33}, "asymmetry": {"from": 0.02, "to": 0.22}, "Vzz_axis": "at right angles to c", "contact_hyperfine_field_T": null}}, "mean_isomer_shift_mm_per_s": 0.31}, "structure": {"cell": {"a": 3.815, "c": 19.087}, "sites": [["Fe", "2g", 0, 0, 0.2004], ["Fe", "2g", 0, 0, 0.4002], ["Ir", "1c", 0.5, 0.5, 0], ["Ir", "2e", 0, 0.5, 0.5], ["Ir", "2h", 0.5, 0.5, 0.202], ["Ir", "2h", 0.5, 0.5, 0.4006], ["Ir", "4i", 0, 0.5, 0.1031], ["Ir", "4i", 0, 0.5, 0.3011], ["Pd", "1a", 0, 0, 0]], "relaxed_in": "r²SCAN", "starting_structure": "a calculated one from the Alexandria database"}, "ground_state": {"method": "r²SCAN", "program": "dft", "energy_above_hull_meV_per_atom": 65, "magnetic_order": "antiferromagnetic"}, "notes_on_the_results": {"notes": ["The parameters are for atoms at rest. Velocities are for the γ ray of 73 keV. The splitting has the sign of eQVzz, for the ground level's tabulated quadrupole moment Q of +751 mb (Stone, IAEA, INDC(NDS)-0833, 2021). A site's number counts its element's sites in the structure's order.", "At Ir1, a coarser mesh of k-points changes the quadrupole splitting by 0.07 mm/s.", "So its gradient, in 10²¹ V/m², isn't given as a value: Vzz = −0.51 along c and η = 0.28.", "At Ir1 the calculation gives a contact hyperfine field of zero.", "At Ir2 the calculation gives a contact hyperfine field of size 0.0 to 27.8 T.", "At Ir3 the calculation gives a contact hyperfine field of zero.", "At Ir4 the calculation gives a contact hyperfine field of zero.", "At Ir5, a coarser mesh of k-points changes the quadrupole splitting by 0.04 mm/s.", "At Ir5 the calculation gives a contact hyperfine field of size 0.0 to 23.4 T.", "At Ir6, a coarser mesh of k-points changes the quadrupole splitting by 0.06 mm/s.", "At Ir6 the calculation gives a contact hyperfine field of size 0.0 to 4.6 T.", "By Löwdin's projections in the DFT code, Ir2's d orbitals hold 7.96 electrons, and dxy + dx²−y² − (dxz + dyz)/2 − dz² is +0.09, with z along the axis of Vzz; Ir4's d orbitals hold 7.96 electrons, and dxy + dx²−y² − (dxz + dyz)/2 − dz² is +0.10, with z along the axis of Vzz; Ir6's d orbitals hold 7.96 electrons, and dxy + dx²−y² − (dxz + dyz)/2 − dz² is +0.10, with z along the axis of Vzz. These counts move charge from anions to cations, so they compare only between sites with like neighbours, and to about 0.03 electron. A positive imbalance makes Vzz more positive, but uneven p orbitals, which aren't counted, often outweigh it.", "The isomer shift is against Ir metal, from the density at the nucleus by a straight line that is fitted to the measured shifts of 7 sites. So few sites make the known error itself unsure, and five of them are complex ions, which we calculated in salts of our own choice."]}, "run_times": {"this_property": ["r²SCAN single point with electric field gradients (40 atoms, 180 k-points, spin-polarised): 6.9 min on 16 vCPUs (Intel Xeon).", "r²SCAN single point with electric field gradients on a coarser k-mesh as a check (40 atoms, 108 k-points, spin-polarised): 9.5 min on 16 vCPUs (Intel Xeon).", "r²SCAN single point (40 atoms, 392 k-points, spin-polarised): 18 min on 16 vCPUs (Intel Xeon).", "Together these used 9.0 vCPU-hours."]}}